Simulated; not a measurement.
{"formula": "C9H12O4", "space_group": "P1", "property": "band gap", "method": {"name": "HSE06, without phonons or spin–orbit coupling, but for the values that name the coupling", "program": "dft", "known_error": "In our tests on crystals of molecules or rare-gas atoms, HSE06's gap was 2 to 4.6 eV narrower than our G₀W₀'s and 3.8 narrower than one measured band gap, though 0.3 above one edge of absorption."}, "notes": ["Coordinates of k are in the reciprocal axes of the conventional cell."], "structure": {"cell": {"a": 5.346, "b": 7.424, "c": 11.159, "alpha": 77.76, "beta": 80.92, "gamma": 77.9}, "sites": [["C", "1a", 0, 0, 0], ["C", "1a", 0.0292, 0.5553, 0.416], ["C", "1a", 0.0815, 0.6037, 0.0368], ["C", "1a", 0.1454, 0.2772, 0.5338], ["C", "1a", 0.1834, 0.4694, 0.8395], ["C", "1a", 0.1696, 0.8826, 0.0937], ["C", "1a", 0.208, 0.695, 0.1116], ["C", "1a", 0.2375, 0.6091, 0.908], ["C", "1a", 0.3119, 0.9762, 0.1565], ["C", "1a", 0.3465, 0.1606, 0.612], ["C", "1a", 0.6171, 0.6588, 0.5604], ["C", "1a", 0.7333, 0.2071, 0.3011], ["C", "1a", 0.7152, 0.9765, 0.8444], ["C", "1a", 0.8721, 0.4784, 0.3459], ["C", "1a", 0.8785, 0.2928, 0.3676], ["C", "1a", 0.8987, 0.5722, 0.5468], ["C", "1a", 0.9215, 0.8757, 0.9244], ["C", "1a", 1.0292, 0.1637, 0.4648], ["H", "1a", 0.0481, 0.4642, 0.0819], ["H", "1a", 0.091, 0.6839, 0.3651], ["H", "1a", 0.1018, 0.1019, 0.9368], ["H", "1a", 0.1812, 0.0631, 0.4237], ["H", "1a", 0.281, 0.3292, 0.8774], ["H", "1a", 0.2613, 0.06, 0.6847], ["H", "1a", 0.2547, 0.5021, 0.742], ["H", "1a", 0.3441, 0.6085, 0.1721], ["H", "1a", 0.432, 0.2504, 0.653], ["H", "1a", 0.4442, 0.5944, 0.9127], ["H", "1a", 0.4973, 0.0827, 0.5551], ["H", "1a", 0.5464, 0.9408, 0.2764], ["H", "1a", 0.5028, 0.5758, 0.5291], ["H", "1a", 0.5058, 0.247, 0.1787], ["H", "1a", 0.5489, 0.6702, 0.6564], ["H", "1a", 0.5395, 0.0262, 0.9014], ["H", "1a", 0.5903, 0.8, 0.5052], ["H", "1a", 0.6733, 0.8818, 0.7908], ["H", "1a", 0.7525, 0.5731, 0.2805], ["H", "1a", 0.7791, 0.097, 0.7819], ["H", "1a", 0.8285, 0.0814, 0.0442], ["H", "1a", 0.9044, 0.0807, 0.5311], ["H", "1a", 1.0106, 0.6493, 0.5861], ["H", "1a", 0.9768, 0.4705, 0.8471], ["O", "1a", 0.146, 0.7987, 0.8491], ["O", "1a", 0.253, 0.4176, 0.4456], ["O", "1a", 0.3171, 0.146, 0.1254], ["O", "1a", 0.4363, 0.8677, 0.2462], ["O", "1a", 0.6175, 0.3173, 0.2093], ["O", "1a", 0.7242, 0.0377, 0.3308], ["O", "1a", 0.8414, 0.7179, 0.0058], ["O", "1a", 0.94, 0.3789, 0.6074]], "relaxed_in": "r²SCAN+rVV10", "starting_structure": "a measured one from the Crystallography Open Database"}, "values": {"band_gap_eV": 4.55, "gap_type": "direct", "valence_top_at": "zone-boundary point k = (0, 0.5, 0.5)", "conduction_bottom_at": "zone-boundary point k = (0, 0.5, 0.5)", "least_direct_gap_eV": 4.55, "band_gap_with_spin_orbit_eV": 4.55}, "ground_state": {"method": "r²SCAN+rVV10", "program": "dft", "energy_above_hull_meV_per_atom": 186, "band_gap_eV": 3.4, "magnetic_order": "none"}, "notes_on_the_results": {"notes": ["The conduction bands are as low at the zone-boundary point k = (0, 0.5, 0), to within 0.01 eV.", "Spin–orbit coupling doesn't change the gap in r²SCAN on this structure, and so is taken not to change HSE06's.", "The remaining notes are on the crystal's structure and ground state.", "Its volume ends 9% smaller than in the measured structure from which it began. The calculation leaves out thermal and zero-point expansion."]}, "run_times": {"this_property": ["HSE06 single point with band energies (50 atoms, 18 k-points, bands at 6 k-points): 30 s on 16 vCPUs (Intel Xeon).", "r²SCAN single point, 2 runs (50 atoms): 11 s (24 k-points) and 28 s (105 k-points) on 16 vCPUs (Intel Xeon).", "r²SCAN single point with band energies, 2 runs (50 atoms, 24 k-points): 26 s (bands at 109 k-points) and 36 s (bands at 61 k-points) on 16 vCPUs (Intel Xeon).", "r²SCAN+SOC single point with band energies (50 atoms, 24 k-points, with a search for the band edges over many further k-points): 75 s on 16 vCPUs (Intel Xeon).", "Together these used 55 vCPU-minutes.", "Of these, the runs added for a study of the band edges with spin–orbit coupling (methods run: r²SCAN, r²SCAN+SOC) used 47 vCPU-minutes.", "A calculation may also rest on runs that weren't added for it."]}}